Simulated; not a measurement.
{"formula": "Cu15Zn4In", "space_group": "P4/mmm", "property": "electric field gradients and quadrupole couplings", "method": {"name": "r²SCAN", "program": "dft", "known_error": "In our tests on 74 crystals, 83 quadrupole couplings of various elements lay typically 10% from the measured ones, and within 25% four times in five, though small ones can be far off."}, "notes": ["The gradients are for atoms at rest. Vzz is the tensor's principal value of largest size. A coupling is the size of eQVzz/h, for the isotope's tabulated quadrupole moment Q (Stone, IAEA, INDC(NDS)-0833, 2021). A site's number counts its element's sites in the structure's order.", "Spin–orbit coupling is left out, which can move the gradients at and beside In. In our tests it moved some heavy elements' by next to nothing, and Bi's in Bi₂Se₃ by over half."], "caution": "Some of these results are doubtful; see the notes after them.", "values": {"sites": {"Cu1": {"Vzz_1e21_V_per_m2": -2.71, "asymmetry": 0.0, "Vzz_axis": "along c", "isotope": "63Cu", "quadrupole_coupling_size_MHz": 14.4, "highest_NQR_line_MHz": 7.2}, "Cu2": {"Vzz_1e21_V_per_m2": -2.04, "asymmetry": 0.03, "Vzz_axis": "at right angles to c", "isotope": "63Cu", "quadrupole_coupling_size_MHz": 10.8, "highest_NQR_line_MHz": 5.42}, "Cu3": {"Vzz_1e21_V_per_m2": -1.84, "asymmetry": 0.0, "Vzz_axis": "along c", "isotope": "63Cu", "quadrupole_coupling_size_MHz": 9.77, "highest_NQR_line_MHz": 4.89}, "Cu4": {"Vzz_1e21_V_per_m2": -1.73, "asymmetry": 0.0, "Vzz_axis": "along c", "isotope": "63Cu", "quadrupole_coupling_size_MHz": 9.2, "highest_NQR_line_MHz": 4.6}, "Cu5": {"Vzz_1e21_V_per_m2": -2.12, "asymmetry": 0.04, "Vzz_axis": "at right angles to c", "isotope": "63Cu", "quadrupole_coupling_size_MHz": 11.3, "highest_NQR_line_MHz": 5.64}, "Cu6": {"Vzz_1e21_V_per_m2": -2.06, "asymmetry": 0.0, "Vzz_axis": "at right angles to c", "isotope": "63Cu", "quadrupole_coupling_size_MHz": 10.9, "highest_NQR_line_MHz": 5.47}, "Zn1": {"Vzz_1e21_V_per_m2": 0.07, "asymmetry": 0.0, "isotope": "67Zn", "quadrupole_coupling_size_MHz": 0.207, "highest_NQR_line_MHz": 0.062}, "Zn2": {"Vzz_1e21_V_per_m2": null}, "In": {"Vzz_1e21_V_per_m2": null}}}, "structure": {"cell": {"a": 3.681, "c": 18.145}, "sites": [["Cu", "1a", 0, 0, 0], ["Cu", "2e", 0, 0.5, 0.5], ["Cu", "2g", 0, 0, 0.2078], ["Cu", "2g", 0, 0, 0.4027], ["Cu", "4i", 0, 0.5, 0.1096], ["Cu", "4i", 0, 0.5, 0.3052], ["Zn", "2h", 0.5, 0.5, 0.2073], ["Zn", "2h", 0.5, 0.5, 0.4026], ["In", "1c", 0.5, 0.5, 0]], "relaxed_in": "r²SCAN", "starting_structure": "a calculated one from the Alexandria database"}, "ground_state": {"method": "r²SCAN", "program": "dft", "energy_above_hull_meV_per_atom": 15, "magnetic_order": "none"}, "notes_on_the_results": {"notes": ["In 10²¹ V/m², Vzz comes out as +0.23 (asymmetry 0.00) at Zn2 and +0.08 (asymmetry 0.00) at In. That isn't given as a value, since it changes much with the k-points.", "At Cu1, a coarser mesh of k-points changes the gradient by 5%.", "At Cu3, a coarser mesh of k-points changes the gradient by 8%.", "At Cu4, a coarser mesh of k-points changes the gradient by 9%.", "By Löwdin's projections, Cu1's d orbitals hold 9.78 electrons, and dxy + dx²−y² − (dxz + dyz)/2 − dz² is −0.04, with z along the axis of Vzz; Cu5's d orbitals hold 9.80 electrons, and dxy + dx²−y² − (dxz + dyz)/2 − dz² is −0.02, with z along the axis of Vzz; Cu6's d orbitals hold 9.81 electrons, and dxy + dx²−y² − (dxz + dyz)/2 − dz² is 0.00, with z along the axis of Vzz. These counts move charge from anions to cations, so they compare only between sites with like neighbours, and to about 0.03 electron. A positive imbalance makes Vzz more positive, but uneven p orbitals, which aren't counted, often outweigh it.", "At Zn1, a coarser mesh of k-points may change the gradient by up to a quarter, or by 0.04 × 10²¹ V/m² where it is small."]}, "run_times": {"this_property": ["r²SCAN single point with electric field gradients, 2 runs (20 atoms): 28 s (392 k-points) and 29 s (864 k-points) on 16 vCPUs.", "r²SCAN single point (20 atoms, 900 k-points): 1.9 min on 16 vCPUs (Intel Xeon).", "Together these used 46 vCPU-minutes."]}}